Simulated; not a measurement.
{"material": "amorphous Ti₀.₈Ga₀.₂O₁.₉ on GaAs", "family": "amorphous insulators on silicon, germanium and other cubic channels", "design": {"channel": "GaAs", "host": "Ti", "guest": "Ga", "share": 0.2, "nitrogen": 0}, "what": "one periodic stack of amorphous Ti₀.₈Ga₀.₂O₁.₉ and GaAs(001), with two interfaces", "formula": "Ga58Ti40As40O107", "method": "A stack is periodic, with two abrupt interfaces on GaAs(001), and has no native oxide, interlayer, hydrogen or fixed charge. Both of the channel's faces end in Ga. The insulator has just enough extra anions to take the electrons of the faces' cut bonds. The insulator was melted and quenched between the faces by the learned potential PET-MAD, with every mass set to 25 u, under restraints that keep the channel whole, its back bonds free of anions, the anions apart and the film unpolarised. Then r²SCAN relaxed it for up to about eight steps at one k-point, with the channel's inner planes held, and lined up the two sides by the potentials at their atoms. The insulator's edges are medians over 6 cells of the glass alone, which PET-MAD quenched and r²SCAN relaxed. They are from PBE0 with 1/ε∞ of exact exchange, in one snapshot of PET-MAD's zero-point and 300 K vibrations. The channel's edges are HSE06's at r²SCAN's lattice, with the valence edge raised as spin–orbit coupling raises r²SCAN's. The code is our DFT code, but for the channel's lattice and spin–orbit shift and the glass's ε∞, which are VASP's.", "check_against_measurements": {"summary": "This method failed its check, against internal photoemission from one group on 12 channels and photoemission from seven groups on silicon. Between channels, a change in the insulator's conduction edge over the channel's valence edge was 0.68 eV off (root mean square), where 0.5 was allowed and predicting no change gives 0.70. A change of insulator was 0.69 eV off for electrons, against 0.64, and 0.87 for holes, against 0.92. Without silica, both were about twice as far off as predicting no change. Against internal photoemission, the conduction edges of insulators other than silica lay 0.5 eV too low on silicon, on average, and 0.5 eV too high on germanium. Barriers for holes were 0.7 eV too high on average, and Al₂O₃'s and HfO₂'s on silicon 0.9 to 2.3 eV too high. Nine of the alloy channels weren't compared, SiGe among them. The channel's gap, which the barrier for electrons subtracts, is unchecked, as are the density, the permittivity and the bonds.", "properties": {}}, "caveats": ["The potential feels no long-range field, and it sets where the ions near the interface end up, and so the interface's dipole. Melting eight pairs again in r²SCAN moved their mean barriers by up to 0.7 eV, and the standard errors leave that out.", "A stack has a gap if r²SCAN gives it over 0.3 eV at its one k-point. The others are averaged in, and the mean is unsound if they are the majority.", "By our own rule, a cell is partly crystallised if its cations' strongest Bragg peak is over half a perfect crystal's. Glassy ones have 0.15 to 0.4 of it, and some lie between.", "The hybrid's gaps of these glasses can miss those of real films by about 2 eV either way. Silica's is 9.9 eV against a measured 8.9 (Afanas'ev and Stesmans, 2000)."], "this_stack": {"electron_barrier_ev": 0.815, "hole_barrier_ev": 2.786, "r2scan_gap_at_one_k_point_ev": 1.329}, "mean_of_all_stacks": {"electron_barrier_ev": 0.696, "hole_barrier_ev": 2.906, "percent_with_a_gap": 90.0}, "partly_crystallised": false, "strongest_bragg_peak_of_the_cations": 0.218, "mean_atom_of_the_channel_faces": {"bonds_to_insulator_anions": 2.062, "bonds_to_insulator_cations": 0.25, "bonds_along_the_face": 0.0, "share_with_under_four_bonds": 0.0}, "largest_force_left_ev_angstrom": 0.221, "quench_ps": 14.1, "structure_from_learned_potential": {"lattice_angstrom": [[11.336, 0.0, 0.0], [0.0, 11.336, 0.0], [0.0, 0.0, 33.056]], "sites_fractional": [["Ga", 0.0274, 0.0095, 0.4268], ["Ga", 0.224, 0.2313, 0.4272], ["Ga", 0.9565, 0.5141, 0.4338], ["Ga", 0.2826, 0.7669, 0.4379], ["Ga", 0.4693, 0.999, 0.4276], ["Ga", 0.7621, 0.2724, 0.4199], ["Ga", 0.5362, 0.5197, 0.4306], ["Ga", 0.7328, 0.7431, 0.4302], ["As", 0.1113, 0.3891, 0.3932], ["As", 0.3638, 0.1277, 0.3816], ["As", 0.14, 0.867, 0.3879], ["As", 0.3814, 0.6248, 0.3923], ["As", 0.6241, 0.3838, 0.3799], ["As", 0.8803, 0.1232, 0.3868], ["As", 0.6215, 0.8862, 0.3903], ["As", 0.8641, 0.6364, 0.3834], ["Ga", 0.0022, 0.256, 0.3452], ["Ga", 0.2484, 0.9943, 0.3415], ["Ga", 0.0055, 0.7531, 0.3439], ["Ga", 0.2469, 0.5015, 0.3473], ["Ga", 0.4979, 0.2493, 0.3415], ["Ga", 0.7502, 0.0033, 0.3442], ["Ga", 0.5008, 0.7512, 0.3456], ["Ga", 0.7518, 0.5048, 0.3398], ["As", 0.125, 0.125, 0.3001], ["As", 0.375, 0.375, 0.3001], ["As", 0.125, 0.625, 0.3001], ["As", 0.375, 0.875, 0.3001], ["As", 0.625, 0.125, 0.3001], ["As", 0.875, 0.375, 0.3001], ["As", 0.625, 0.625, 0.3001], ["As", 0.875, 0.875, 0.3001], ["Ga", 0.0, 0.0, 0.2572], ["Ga", 0.25, 0.25, 0.2572], ["Ga", 0.0, 0.5, 0.2572], ["Ga", 0.25, 0.75, 0.2572], ["Ga", 0.5, 0.0, 0.2572], ["Ga", 0.75, 0.25, 0.2572], ["Ga", 0.5, 0.5, 0.2572], ["Ga", 0.75, 0.75, 0.2572], ["As", 0.125, 0.375, 0.2143], ["As", 0.375, 0.125, 0.2143], ["As", 0.125, 0.875, 0.2143], ["As", 0.375, 0.625, 0.2143], ["As", 0.625, 0.375, 0.2143], ["As", 0.875, 0.125, 0.2143], ["As", 0.625, 0.875, 0.2143], ["As", 0.875, 0.625, 0.2143], ["Ga", 0.0, 0.25, 0.1715], ["Ga", 0.25, 0.0, 0.1715], ["Ga", 0.0, 0.75, 0.1715], ["Ga", 0.25, 0.5, 0.1715], ["Ga", 0.5, 0.25, 0.1715], ["Ga", 0.75, 0.0, 0.1715], ["Ga", 0.5, 0.75, 0.1715], ["Ga", 0.75, 0.5, 0.1715], ["As", 0.125, 0.125, 0.1286], ["As", 0.375, 0.375, 0.1286], ["As", 0.125, 0.625, 0.1286], ["As", 0.375, 0.875, 0.1286], ["As", 0.625, 0.125, 0.1286], ["As", 0.875, 0.375, 0.1286], ["As", 0.625, 0.625, 0.1286], ["As", 0.875, 0.875, 0.1286], ["Ga", 0.0028, 0.0028, 0.0825], ["Ga", 0.2467, 0.2491, 0.0825], ["Ga", 0.001, 0.4971, 0.087], ["Ga", 0.2484, 0.7528, 0.0829], ["Ga", 0.4986, 0.0001, 0.089], ["Ga", 0.7551, 0.2512, 0.0836], ["Ga", 0.4984, 0.4975, 0.0851], ["Ga", 0.7522, 0.7487, 0.0877], ["As", 0.1147, 0.3795, 0.0406], ["As", 0.3821, 0.1136, 0.0427], ["As", 0.1361, 0.8827, 0.0347], ["As", 0.372, 0.6189, 0.0413], ["As", 0.629, 0.3857, 0.04], ["As", 0.889, 0.1386, 0.04], ["As", 0.6187, 0.8707, 0.049], ["As", 0.8733, 0.6207, 0.0458], ["Ga", 0.9983, 0.2993, 0.9806], ["Ga", 0.3121, 0.9731, 0.9886], ["Ga", 0.0104, 0.7309, 0.0038], ["Ga", 0.2276, 0.5146, 0.9959], ["Ga", 0.5265, 0.2281, 0.0039], ["Ga", 0.7408, 0.007, 0.0135], ["Ga", 0.5055, 0.742, 0.0021], ["Ga", 0.7269, 0.5453, 0.9957], ["O", 0.0282, 0.6738, 0.8864], ["Ti", 0.3877, 0.4711, 0.5987], ["O", 0.3909, 0.727, 0.6028], ["O", 0.1508, 0.2772, 0.7489], ["Ti", 0.0963, 0.4345, 0.7571], ["Ga", 0.9597, 0.2611, 0.6573], ["O", 0.2923, 0.5123, 0.6428], ["O", 0.5396, 0.8918, 0.6158], ["O", 0.694, 0.245, 0.9064], ["O", 0.7412, 0.5328, 0.5277], ["O", 0.2738, 0.0585, 0.7188], ["Ti", 0.8663, 0.4773, 0.8281], ["O", 0.9489, 0.9516, 0.8628], ["O", 0.0123, 0.4114, 0.65], ["O", 0.4415, 0.4088, 0.8794], ["Ti", 0.7152, 0.392, 0.4938], ["O", 0.9483, 0.4158, 0.5585], ["Ga", 0.0042, 0.5937, 0.9346], ["Ti", 0.8951, 0.2689, 0.5593], ["Ti", 0.2792, 0.2528, 0.9449], ["O", 0.9857, 0.6382, 0.4693], ["Ga", 0.4682, 0.0578, 0.8027], ["O", 0.7393, 0.4416, 0.8652], ["O", 0.2792, 0.0558, 0.9419], ["Ti", 0.4672, 0.7074, 0.7057], ["O", 0.2313, 0.0554, 0.5062], ["Ti", 0.6686, 0.1596, 0.8531], ["O", 0.4767, 0.5399, 0.6969], ["O", 0.7996, 0.7904, 0.8888], ["O", 0.1168, 0.6255, 0.9754], ["Ti", 0.4508, 0.776, 0.9165], ["Ti", 0.2856, 0.9126, 0.6975], ["O", 0.4734, 0.7081, 0.7579], ["O", 0.4949, 0.6799, 0.5149], ["O", 0.992, 0.3654, 0.8022], ["O", 0.3731, 0.8948, 0.4579], ["Ti", 0.6787, 0.882, 0.8597], ["Ti", 0.5792, 0.9994, 0.709], ["O", 0.7836, 0.4526, 0.7823], ["O", 0.0617, 0.1837, 0.852], ["O", 0.3797, 0.9281, 0.7917], ["O", 0.2031, 0.9879, 0.8421], ["O", 0.3257, 0.5367, 0.5548], ["O", 0.6556, 0.6901, 0.9785], ["Ti", 0.9309, 0.7774, 0.8526], ["O", 0.6486, 0.1284, 0.9823], ["O", 0.1543, 0.048, 0.584], ["O", 0.7216, 0.4214, 0.6225], ["O", 0.7849, 0.9515, 0.9618], ["Ti", 0.1512, 0.6451, 0.8407], ["O", 0.0432, 0.8772, 0.5337], ["Ti", 0.937, 0.5387, 0.6679], ["O", 0.2844, 0.9484, 0.6407], ["O", 0.6392, 0.6275, 0.4527], ["O", 0.4881, 0.2719, 0.5312], ["O", 0.7638, 0.5186, 0.6935], ["O", 0.4252, 0.1003, 0.8587], ["O", 0.0786, 0.7882, 0.8228], ["Ti", 0.4695, 0.684, 0.8171], ["Ti", 0.2395, 0.8685, 0.8043], ["O", 0.2948, 0.7183, 0.8209], ["O", 0.531, 0.5419, 0.6107], ["Ti", 0.4932, 0.259, 0.4776], ["O", 0.2715, 0.2239, 0.8901], ["Ti", 0.1003, 0.0002, 0.6353], ["Ti", 0.6204, 0.5099, 0.6585], ["O", 0.4804, 0.0831, 0.4775], ["Ti", 0.4767, 0.2003, 0.5788], ["O", 0.9626, 0.898, 0.4608], ["O", 0.8759, 0.229, 0.9463], ["O", 0.9842, 0.1546, 0.5348], ["O", 0.3425, 0.8581, 0.5435], ["O", 0.6188, 0.1949, 0.6012], ["O", 0.5687, 0.8014, 0.8331], ["O", 0.9285, 0.0331, 0.7799], ["O", 0.8592, 0.2265, 0.6121], ["O", 0.6639, 0.7258, 0.5677], ["O", 0.6141, 0.1318, 0.6791], ["Ti", 0.9509, 0.0793, 0.8333], ["Ga", 0.8702, 0.5538, 0.5689], ["Ti", 0.3682, 0.9902, 0.5096], ["O", 0.5127, 0.1002, 0.7456], ["Ti", 0.832, 0.913, 0.7666], ["O", 0.5577, 0.2736, 0.8333], ["O", 0.2253, 0.5595, 0.8822], ["O", 0.9579, 0.4112, 0.8756], ["O", 0.7964, 0.8498, 0.8158], ["Ga", 0.5838, 0.4303, 0.8483], ["O", 0.9046, 0.7137, 0.9588], ["O", 0.2573, 0.6952, 0.4872], ["O", 0.3807, 0.3046, 0.7134], ["O", 0.3537, 0.88, 0.8922], ["O", 0.6976, 0.0314, 0.8919], ["O", 0.151, 0.7096, 0.5982], ["O", 0.1158, 0.8933, 0.6821], ["Ti", 0.9444, 0.7735, 0.4946], ["Ti", 0.5474, 0.2484, 0.7144], ["O", 0.4075, 0.6406, 0.948], ["O", 0.5771, 0.3525, 0.6701], ["O", 0.7056, 0.9379, 0.7322], ["O", 0.5542, 0.4274, 0.4778], ["O", 0.5387, 0.5452, 0.8137], ["O", 0.8218, 0.2774, 0.6881], ["O", 0.3528, 0.2895, 0.4562], ["O", 0.4584, 0.8896, 0.7002], ["Ti", 0.7084, 0.2722, 0.6393], ["O", 0.2797, 0.4313, 0.9498], ["Ti", 0.0919, 0.035, 0.5357], ["O", 0.138, 0.2312, 0.9673], ["O", 0.6529, 0.3128, 0.7442], ["O", 0.6608, 0.2438, 0.4625], ["Ti", 0.8198, 0.374, 0.9153], ["O", 0.8174, 0.1765, 0.8379], ["O", 0.1105, 0.1335, 0.446], ["O", 0.3087, 0.729, 0.686], ["O", 0.2423, 0.3557, 0.8299], ["O", 0.4162, 0.0539, 0.5647], ["O", 0.3597, 0.1912, 0.7938], ["O", 0.7571, 0.2919, 0.5322], ["O", 0.8355, 0.4026, 0.4534], ["O", 0.9598, 0.4485, 0.7272], ["O", 0.6236, 0.0293, 0.8209], ["O", 0.982, 0.9114, 0.6164], ["Ga", 0.0198, 0.7875, 0.5833], ["Ti", 0.3442, 0.6887, 0.5321], ["Ti", 0.7478, 0.1182, 0.9379], ["Ti", 0.2848, 0.2014, 0.7448], ["O", 0.6029, 0.8268, 0.9124], ["O", 0.7356, 0.4655, 0.9471], ["Ti", 0.2989, 0.0289, 0.8846], ["O", 0.8795, 0.6015, 0.6221], ["O", 0.055, 0.1347, 0.6587], ["O", 0.114, 0.5477, 0.8014], ["Ti", 0.0681, 0.7814, 0.7175], ["Ga", 0.2584, 0.6768, 0.6353], ["O", 0.8838, 0.6318, 0.8279], ["Ti", 0.796, 0.4008, 0.7307], ["Ti", 0.3606, 0.5322, 0.9081], ["O", 0.0433, 0.6517, 0.6868], ["O", 0.4441, 0.6534, 0.876], ["Ti", 0.3701, 0.2742, 0.848], ["O", 0.4284, 0.2491, 0.9619], ["O", 0.197, 0.8373, 0.7491], ["O", 0.928, 0.8137, 0.7395], ["Ti", 0.5596, 0.7378, 0.6113], ["O", 0.5995, 0.6934, 0.6647], ["O", 0.9258, 0.6971, 0.5492], ["O", 0.9596, 0.4406, 0.9501], ["Ga", 0.3853, 0.914, 0.5973], ["Ti", 0.0828, 0.3363, 0.8457], ["O", 0.7732, 0.7709, 0.4867], ["Ga", 0.3356, 0.4591, 0.696], ["O", 0.4216, 0.8571, 0.9722], ["Ti", 0.6581, 0.6735, 0.5162], ["Ga", 0.7566, 0.7934, 0.9442], ["O", 0.2143, 0.4964, 0.7282], ["O", 0.3873, 0.3117, 0.6044]]}, "structure_after_r2scan": {"lattice_angstrom": [[11.336, 0.0, 0.0], [0.0, 11.336, 0.0], [0.0, 0.0, 33.056]], "sites_fractional": [["Ga", 0.0274, 0.0056, 0.4275], ["Ga", 0.2244, 0.225, 0.4293], ["Ga", 0.9577, 0.5056, 0.4328], ["Ga", 0.283, 0.7591, 0.4393], ["Ga", 0.4712, 0.9933, 0.4281], ["Ga", 0.7613, 0.2654, 0.4182], ["Ga", 0.5384, 0.5113, 0.4304], ["Ga", 0.7324, 0.7375, 0.4301], ["As", 0.1136, 0.384, 0.3938], ["As", 0.3642, 0.1241, 0.3829], ["As", 0.1419, 0.8639, 0.3887], ["As", 0.3822, 0.6199, 0.3929], ["As", 0.6251, 0.3804, 0.3791], ["As", 0.8818, 0.1186, 0.3864], ["As", 0.6225, 0.8826, 0.3904], ["As", 0.8654, 0.633, 0.3835], ["Ga", 0.0026, 0.2544, 0.3451], ["Ga", 0.2476, 0.9931, 0.3418], ["Ga", 0.0054, 0.7528, 0.3442], ["Ga", 0.2468, 0.4999, 0.3473], ["Ga", 0.496, 0.247, 0.3418], ["Ga", 0.7497, 0.0013, 0.3438], ["Ga", 0.4997, 0.7492, 0.3458], ["Ga", 0.7521, 0.5044, 0.3397], ["As", 0.125, 0.125, 0.3001], ["As", 0.375, 0.375, 0.3001], ["As", 0.125, 0.625, 0.3001], ["As", 0.375, 0.875, 0.3001], ["As", 0.625, 0.125, 0.3001], ["As", 0.875, 0.375, 0.3001], ["As", 0.625, 0.625, 0.3001], ["As", 0.875, 0.875, 0.3001], ["Ga", 0.0, 0.0, 0.2572], ["Ga", 0.25, 0.25, 0.2572], ["Ga", 0.0, 0.5, 0.2572], ["Ga", 0.25, 0.75, 0.2572], ["Ga", 0.5, 0.0, 0.2572], ["Ga", 0.75, 0.25, 0.2572], ["Ga", 0.5, 0.5, 0.2572], ["Ga", 0.75, 0.75, 0.2572], ["As", 0.125, 0.375, 0.2143], ["As", 0.375, 0.125, 0.2143], ["As", 0.125, 0.875, 0.2143], ["As", 0.375, 0.625, 0.2143], ["As", 0.625, 0.375, 0.2143], ["As", 0.875, 0.125, 0.2143], ["As", 0.625, 0.875, 0.2143], ["As", 0.875, 0.625, 0.2143], ["Ga", 0.0, 0.25, 0.1715], ["Ga", 0.25, 0.0, 0.1715], ["Ga", 0.0, 0.75, 0.1715], ["Ga", 0.25, 0.5, 0.1715], ["Ga", 0.5, 0.25, 0.1715], ["Ga", 0.75, 0.0, 0.1715], ["Ga", 0.5, 0.75, 0.1715], ["Ga", 0.75, 0.5, 0.1715], ["As", 0.125, 0.125, 0.1286], ["As", 0.375, 0.375, 0.1286], ["As", 0.125, 0.625, 0.1286], ["As", 0.375, 0.875, 0.1286], ["As", 0.625, 0.125, 0.1286], ["As", 0.875, 0.375, 0.1286], ["As", 0.625, 0.625, 0.1286], ["As", 0.875, 0.875, 0.1286], ["Ga", 0.0038, 0.0024, 0.0831], ["Ga", 0.2473, 0.2491, 0.0828], ["Ga", 0.0007, 0.497, 0.0869], ["Ga", 0.2507, 0.7517, 0.0828], ["Ga", 0.4954, 0.0024, 0.0883], ["Ga", 0.7527, 0.2534, 0.0836], ["Ga", 0.4993, 0.497, 0.0845], ["Ga", 0.7529, 0.7473, 0.0877], ["As", 0.1202, 0.381, 0.0413], ["As", 0.3777, 0.1123, 0.0404], ["As", 0.1369, 0.8814, 0.0348], ["As", 0.3789, 0.623, 0.04], ["As", 0.6243, 0.3815, 0.0376], ["As", 0.8903, 0.1407, 0.0411], ["As", 0.6203, 0.8736, 0.0491], ["As", 0.8696, 0.6173, 0.045], ["Ga", 0.9985, 0.2896, 0.985], ["Ga", 0.3019, 0.9706, 0.9867], ["Ga", 0.0161, 0.7252, 0.006], ["Ga", 0.2364, 0.5148, 0.9968], ["Ga", 0.5238, 0.2204, 0.0001], ["Ga", 0.7434, 0.0088, 0.0145], ["Ga", 0.5099, 0.7545, 0.0008], ["Ga", 0.7224, 0.5409, 0.9943], ["O", 0.0293, 0.6605, 0.8889], ["Ti", 0.3829, 0.4792, 0.5974], ["O", 0.3944, 0.665, 0.5972], ["O", 0.147, 0.2488, 0.7472], ["Ti", 0.1031, 0.4086, 0.7608], ["Ga", 0.9633, 0.237, 0.657], ["O", 0.2805, 0.4922, 0.6443], ["O", 0.5184, 0.8598, 0.6144], ["O", 0.7122, 0.2307, 0.903], ["O", 0.7459, 0.5184, 0.5265], ["O", 0.2815, 0.037, 0.7205], ["Ti", 0.8678, 0.4636, 0.8284], ["O", 0.9561, 0.9265, 0.8713], ["O", 0.0142, 0.389, 0.649], ["O", 0.4356, 0.3932, 0.8755], ["Ti", 0.7185, 0.3781, 0.4927], ["O", 0.9527, 0.4005, 0.5584], ["Ga", 0.0089, 0.5817, 0.9374], ["Ti", 0.8991, 0.2537, 0.5585], ["Ti", 0.2731, 0.2536, 0.9443], ["O", 0.9846, 0.6294, 0.4687], ["Ga", 0.4599, 0.0511, 0.8082], ["O", 0.7386, 0.4226, 0.8628], ["O", 0.261, 0.0464, 0.938], ["Ti", 0.467, 0.6844, 0.7031], ["O", 0.2326, 0.035, 0.5053], ["Ti", 0.6881, 0.1354, 0.8533], ["O", 0.4753, 0.5177, 0.6941], ["O", 0.7842, 0.7735, 0.8919], ["O", 0.1205, 0.62, 0.9774], ["Ti", 0.4204, 0.7681, 0.913], ["Ti", 0.2958, 0.8951, 0.6969], ["O", 0.4657, 0.6834, 0.7557], ["O", 0.497, 0.664, 0.5142], ["O", 0.9953, 0.347, 0.8062], ["O", 0.3784, 0.8847, 0.4583], ["Ti", 0.6624, 0.8598, 0.859], ["Ti", 0.5882, 0.9794, 0.7165], ["O", 0.7923, 0.4474, 0.7802], ["O", 0.0431, 0.1703, 0.8615], ["O", 0.3695, 0.9188, 0.7993], ["O", 0.1654, 0.9877, 0.8367], ["O", 0.3246, 0.5103, 0.5486], ["O", 0.6558, 0.6917, 0.9755], ["Ti", 0.926, 0.761, 0.8587], ["O", 0.6512, 0.1227, 0.9807], ["O", 0.1598, 0.0224, 0.5841], ["O", 0.7312, 0.4016, 0.6225], ["O", 0.792, 0.9437, 0.9644], ["Ti", 0.1451, 0.6289, 0.839], ["O", 0.0418, 0.8639, 0.5337], ["Ti", 0.9442, 0.5171, 0.6666], ["O", 0.287, 0.9401, 0.6422], ["O", 0.6406, 0.62, 0.4523], ["O", 0.5062, 0.2647, 0.5324], ["O", 0.7778, 0.5014, 0.692], ["O", 0.3865, 0.0963, 0.8615], ["O", 0.0731, 0.7729, 0.8248], ["Ti", 0.4666, 0.6568, 0.8141], ["Ti", 0.2296, 0.8528, 0.8055], ["O", 0.2862, 0.6985, 0.8184], ["O", 0.5434, 0.5119, 0.6096], ["Ti", 0.4959, 0.2494, 0.4787], ["O", 0.2398, 0.2521, 0.889], ["Ti", 0.1027, 0.978, 0.6356], ["Ti", 0.6247, 0.4895, 0.6571], ["O", 0.4827, 0.0729, 0.4791], ["Ti", 0.4755, 0.2006, 0.5801], ["O", 0.963, 0.8908, 0.461], ["O", 0.8804, 0.2228, 0.948], ["O", 0.9914, 0.1405, 0.5352], ["O", 0.3514, 0.8453, 0.5458], ["O", 0.6135, 0.179, 0.6053], ["O", 0.5823, 0.7595, 0.8266], ["O", 0.9619, 0.9912, 0.7814], ["O", 0.8637, 0.206, 0.6115], ["O", 0.6652, 0.7061, 0.5676], ["O", 0.6189, 0.106, 0.6845], ["Ti", 0.9792, 0.0392, 0.8359], ["Ga", 0.8738, 0.5388, 0.5668], ["Ti", 0.3725, 0.9752, 0.5096], ["O", 0.5213, 0.0826, 0.7518], ["Ti", 0.8527, 0.8839, 0.7689], ["O", 0.5644, 0.2414, 0.8339], ["O", 0.215, 0.5294, 0.8788], ["O", 0.9573, 0.4039, 0.8777], ["O", 0.8051, 0.838, 0.8182], ["Ga", 0.5846, 0.3995, 0.8453], ["O", 0.9152, 0.7092, 0.9599], ["O", 0.2578, 0.6914, 0.4891], ["O", 0.3869, 0.2812, 0.7131], ["O", 0.3088, 0.8599, 0.8869], ["O", 0.7152, 0.0153, 0.8934], ["O", 0.1577, 0.7038, 0.599], ["O", 0.1209, 0.8703, 0.6828], ["Ti", 0.9434, 0.7644, 0.4936], ["Ti", 0.5577, 0.2287, 0.7177], ["O", 0.3825, 0.6339, 0.944], ["O", 0.592, 0.3323, 0.673], ["O", 0.7216, 0.9241, 0.738], ["O", 0.5584, 0.4178, 0.4774], ["O", 0.5282, 0.514, 0.8117], ["O", 0.8287, 0.2577, 0.6883], ["O", 0.3522, 0.2785, 0.46], ["O", 0.4656, 0.8718, 0.7027], ["Ti", 0.7152, 0.2537, 0.6395], ["O", 0.2823, 0.4251, 0.951], ["Ti", 0.0955, 0.0185, 0.5356], ["O", 0.1413, 0.2242, 0.9708], ["O", 0.6657, 0.2925, 0.7465], ["O", 0.6606, 0.2318, 0.461], ["Ti", 0.8254, 0.3644, 0.9163], ["O", 0.8283, 0.1266, 0.8315], ["O", 0.1077, 0.1303, 0.4478], ["O", 0.3116, 0.7144, 0.6839], ["O", 0.2278, 0.3417, 0.8216], ["O", 0.4121, 0.054, 0.565], ["O", 0.3583, 0.181, 0.7937], ["O", 0.7636, 0.2749, 0.5309], ["O", 0.8356, 0.3938, 0.4523], ["O", 0.9713, 0.4278, 0.7275], ["O", 0.6029, 0.0019, 0.83], ["O", 0.9831, 0.8923, 0.617], ["Ga", 0.0214, 0.7717, 0.5822], ["Ti", 0.3478, 0.6698, 0.5334], ["Ti", 0.7571, 0.1067, 0.9378], ["Ti", 0.2855, 0.1828, 0.7442], ["O", 0.5643, 0.8291, 0.9027], ["O", 0.737, 0.4599, 0.9459], ["Ti", 0.2644, 0.012, 0.8831], ["O", 0.8924, 0.5821, 0.6209], ["O", 0.0607, 0.1131, 0.6591], ["O", 0.1013, 0.5406, 0.798], ["Ti", 0.081, 0.7568, 0.7183], ["Ga", 0.2098, 0.6417, 0.6453], ["O", 0.8805, 0.6179, 0.832], ["Ti", 0.807, 0.3852, 0.7303], ["Ti", 0.3525, 0.5191, 0.9046], ["O", 0.073, 0.6278, 0.6811], ["O", 0.4316, 0.6417, 0.8733], ["Ti", 0.3506, 0.2676, 0.847], ["O", 0.4261, 0.2323, 0.9569], ["O", 0.2035, 0.8183, 0.7498], ["O", 0.9388, 0.7735, 0.739], ["Ti", 0.5503, 0.7078, 0.6082], ["O", 0.5982, 0.6701, 0.6627], ["O", 0.927, 0.6827, 0.5484], ["O", 0.9614, 0.4309, 0.9527], ["Ga", 0.3788, 0.919, 0.5962], ["Ti", 0.0823, 0.3177, 0.852], ["O", 0.7722, 0.7627, 0.487], ["Ga", 0.3365, 0.433, 0.6952], ["O", 0.4111, 0.8531, 0.9688], ["Ti", 0.6604, 0.6599, 0.5152], ["Ga", 0.7737, 0.7864, 0.9477], ["O", 0.2235, 0.4687, 0.7315], ["O", 0.3911, 0.3153, 0.6045]]}, "definitions": "The barrier for holes is the channel's valence edge less the insulator's, and that for electrons is the insulator's conduction edge less the channel's. By our own rule, the glass's valence edge passes over one filled level for every 20 anions, which in oxides usually puts it 0.2 to 0.7 eV under the highest, and with nitrogen can put it further. Its conduction edge passes over up to as many empty levels that are spread over fewer than ten atoms.", "run_times": ["r²SCAN and HSE06 on the channel's crystal in our DFT code (8 atoms): 46 s on 16 vCPUs (Intel Xeon).", "melt, quench and vibrations of the glass with PET-MAD, 6 runs (116 atoms): 2,723 to 2,980 s each on 4 vCPUs (AMD EPYC).", "r²SCAN relaxation of the glass in our DFT code, 6 runs (116 atoms): 163 to 1,344 s each on 16 vCPUs (AMD EPYC).", "levels of the glass in our DFT code, once with HSE06 and twice with dielectric-dependent PBE0, 6 runs (116 atoms): 419 to 991 s each on 16 vCPUs (AMD EPYC, Intel Xeon).", "melt and quench of the insulator on the channel with PET-MAD, 10 runs (245 atoms): 866 to 1,186 s each on 16 vCPUs (Intel Xeon).", "r²SCAN relaxation of the stack in our DFT code, 10 runs (245 atoms): 267 to 731 s each on 16 vCPUs (Intel Xeon)."]}